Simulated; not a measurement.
{"fragment": "Si2", "formula": "Si2", "face": "MnP-type RhSi(011)", "about": "Part of a survey of atoms and small clusters of C, B, Si and P, some with N or O, which a precursor or co-reactant might leave in the thermal atomic layer deposition of RhSi on itself. The slab was cut from the crystal at rev-vdW-DF2's lattice (a = 5.570, b = 3.107, c = 6.393 Å), and is 7.0 Å thick, with its lowest 50% of atoms held and Si outermost. In rev-vdW-DF2 it had the lowest surface energy of 38 endings of 9 low-index faces that aren't polar, each in its smallest cell, at chemical potentials midway between those of the film's equilibria with its two neighbouring solids. In rev-vdW-DF2's tests of this slab with Cl, CO and an adatom, a finer k-mesh than the energies' moved an energy of adsorption by up to 0.02 eV (1.2%), and more held layers by 0.05 eV (3.8%), where the percentages are of those energies' mean size. The film is taken to be this form of the crystal, though it may grow in another, or be amorphous.", "method": "Plane-wave PAW DFT. rev-vdW-DF2 made the structures and vibrations, from starts that learned potentials proposed, and r²SCAN+rVV10, optB88-vdW and RPBE are single points on those structures. optB88-vdW is close kin to rev-vdW-DF2, so their agreement shows little, and RPBE has no dispersion, so it binds large fragments too weakly. A star marks what is adsorbed. Each fragment is alone in its cell on a clean face, where a film that grows is crowded and rough. Energies are electronic, with no zero-point energy unless they say so. The slab is Rh48Si48, with its lowest 48 atoms held, in a cell of 1.58 nm² by 22.5 Å, with a dipole correction. Its k-mesh is 2×2 shifted for structures and 2×2 shifted for energies, which are extrapolated from a Gaussian smearing of 0.2 eV. Each energy had a search for lower electronic states. rev-vdW-DF2's also tested for a magnet, and the other methods have spin only where it found one. Free molecules and solids were relaxed in rev-vdW-DF2 too, in cells and meshes of their own, and each method has one cutoff for them and the slab. Atoms count as bonded within 1.22 times the sum of their covalent radii plus 0.1 Å, and hollows of different stacking aren't told apart. Wavenumbers are with the slab held still, so by the reduced mass the stretch of a bond to one of its atoms is too low, by up to about half where that atom is much the lighter.", "search": "The learned potential PET-MAD relaxed 40 starts, which were made by docking it at random sites. It then tried 16 changes to the lowest. Another learned potential relaxed 48 more starts. DFT relaxed 5 of the proposed structures.", "known_errors": ["Against 9 binding energies of H, O and small molecules on Ru, Rh and Ir, derived from measurements, the mean absolute error was 0.33 eV (29% of the mean size) in rev-vdW-DF2, 0.49 (43%) in r²SCAN+rVV10, 0.33 (29%) in optB88-vdW and 0.29 (25%) in RPBE. In rev-vdW-DF2, all of them were too strong. RPBE's error is mostly that of NH₃ and two alkanes, which it binds too weakly or not at all. In rev-vdW-DF2, 7 differences between them of over 0.2 eV (0.61 on average) were 25% off, and 100% had the right sign. So rev-vdW-DF2 missed our pass mark (0.2 eV and 25%, with differences under 50% off and 85% right in sign). Trends between faces are barely tested. No measured case had a halogen, a precursor or a large ligand, or was on Mo or a compound.", "No measured case had B, Si, P, a bare cluster or a C–C scission, and the error in an energy of formation grows with each atom.", "A random 75 early fragments were searched again, about three times as hard and from another seed. In rev-vdW-DF2 that found a state over 0.1 eV lower (3% of a mean formation energy) in 6 of them, by at most 0.8 eV. The larger ones among them had had about 50 to 65 starts on PET-MAD, where later ones have 112."], "first_starts_that_became_something_else_on_PET-MAD": {"2 Si*": 7}, "formation_energy_eV": {"reaction": "2 SiH4(g) → Si2* + 4 H2(g)", "rev-vdW-DF2": -0.69, "r²SCAN+rVV10": -0.42, "optB88-vdW": -0.46, "RPBE": -0.14, "range": "0.55 eV, 129% of their mean size (0.27 eV without RPBE)", "signs": "agree"}, "formation_energy_per_atom_eV": {"rev-vdW-DF2": -0.34, "r²SCAN+rVV10": -0.21, "optB88-vdW": -0.23, "RPBE": -0.07}, "in_rev-vdW-DF2": {"bonded": "Si to 2 Rh; Si to 3 Rh and 2 Si", "bonds_to_the_slab_Å": {"Si1–Rh(s)": [2.42, 2.48], "Si2–Rh(s)": [2.37, 2.48, 2.71], "Si2–Si(s)": [2.59, 2.62]}, "own_bonds_Å": {"Si1–Si2": 2.45}, "bader_charge_e": 0.74, "bader_charges_e": {"Si1": 0.43, "Si2": 0.31}, "work_function_eV": {"clean": 4.84, "with_it": 4.76}, "d_band_centre_of_the_bonded_atoms_when_clean_eV": -2.06, "largest_move_of_a_slab_atom_Å": 0.22, "wavenumbers_cm-1": "102 157 212 216 282 365", "poses_and_their_eV_above_it_on_the_structures_mesh": [["Si to 2 Rh; Si to 3 Rh and 2 Si", 0.0], ["Si to 3 Rh and 2 Si; Si to 2 Rh and 2 Si", 0.0], ["Si to 2 Rh and 2 Si; Si to 3 Rh and 2 Si", 0.0]], "structure_Å": "Si1 0.00 0.00 1.53; Si2 -1.47 -1.89 0.99; Rh(s) 1.08 -0.44 -0.59; Rh(s) -1.55 0.48 -0.34; Si(s) -0.93 -1.57 -1.53; Rh(s) -3.23 -1.95 -0.59; Rh(s) -1.20 -3.86 -0.48; Si(s) 0.86 -2.74 0.13"}, "run_times": ["a search for a fragment's poses with the learned potential PET-MAD (98 atoms): 144 s on 16 vCPUs (AMD EPYC).", "relaxations with a learned potential, and not DFT (98 atoms): 6 s on one shared H100.", "rev-vdW-DF2 relaxation of a slab, 6 runs (96 to 98 atoms): 34 to 438 s each on 16 vCPUs (AMD EPYC, Intel Xeon).", "rev-vdW-DF2 single point on a slab, with a search for lower electronic states, 4 runs (96 to 98 atoms): 20 to 826 s each on 16 vCPUs (AMD EPYC, Intel Xeon).", "r²SCAN+rVV10 single point on a slab, with a search for lower electronic states, 2 runs (96 to 98 atoms): 98 to 127 s each on 16 vCPUs (AMD EPYC).", "optB88-vdW single point on a slab, with a search for lower electronic states, 2 runs (96 to 98 atoms): 34 s each on 16 vCPUs (AMD EPYC).", "RPBE single point on a slab, with a search for lower electronic states, 2 runs (96 to 98 atoms): 19 to 34 s each on 16 vCPUs (AMD EPYC, Intel Xeon).", "rev-vdW-DF2 force constants of an adsorbate by finite differences in the DFT code (98 atoms): 333 s on 16 vCPUs (Intel Xeon)."]}